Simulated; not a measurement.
{"title": "A matched pair for the selective deposition of HfO₂: HfCl₄, with OctPO₃H₂ as the inhibitor, on W(110) and on Si₃N₄", "precursor": "HfCl₄ [hafnium tetrachloride]", "inhibitor": "OctPO₃H₂ [octylphosphonic acid]", "co-reactant": "H₂O [water]", "series": ["Selective deposition: each precursor, after OctPO₃H₂ [octylphosphonic acid], on two surfaces. The first is bare W(110), and the second is amorphous Si₃N₄ with 4.3 NH₂ and 4.3 NH per nm²", "Selective deposition: HfCl₄ [hafnium tetrachloride], after each inhibitor, on two surfaces. The first is bare W(110), and the second is amorphous Si₃N₄ with 4.3 NH₂ and 4.3 NH per nm²"], "method": "Plane-wave PAW DFT, on periodic slabs. Learned potentials quenched any glass and proposed the poses and paths, and r²SCAN+rVV10 refined the lowest, so it gives the structures, bond lengths and charges. The other functionals' energies are single points on those structures, with hybrids only where the slab has a gap. A lower pose or path may exist, and only a few sorts of first reaction were searched. On a layer those were up to three sorts at what is left of the surface, and one attack on the inhibitor.", "known_errors": "Such calculations failed our test of whether they predict a measured selectivity. A kinetic rule, which we fixed beforehand, turned their energies into a call of growth on one surface, on the other, or with no selectivity. It was right for 22 of 50 published cases (44%), where always saying “no selectivity” is right for 25. Of the 25 selective cases it got 6 and had 3 backwards, and it called 9 of the other 25 selective. Where all the functionals agreed it was right for 19 of 38. On 24 further cases it got 11, as does that same guess. This tests the slabs, the energies and that rule together, and says nothing of any one energy's accuracy. The simpler comparisons of rates that are given here weren't tested themselves, and neither they nor the methods' agreement should be read as a forecast of whether or where a film grows. Each surface is one small, ideal patch, which is taken to stay as it is. A rate is that of the most reactive site that was found, however scarce, so a face with few such sites can seem as reactive as one with many. Steps, grain boundaries, dirt, later reactions, the precursor's decomposition in the gas and the growth of nuclei are left out, so a ratio of first steps' rates isn't a film's selectivity. This method's transition states missed our check against measurements: r²SCAN+rVV10 put 18 of 19, mostly of small molecules on silicon and metals, lower against the gas than experiments do, and was off by 0.38 eV on average (76% of their mean size, or 3.7 decades in a rate at 250 °C), and rev-vdW-DF2 by 0.30 eV (59%). A second check judged r²SCAN+rVV10's mean errors by pass marks that we fixed beforehand. Its measurements are mostly of small molecules, and its desorptions mostly of weakly bound ones, near 200 K. The 55 free-energy barriers to desorption from metals were 22% off, mostly too high, which passes, but is no better than guessing one value for all (rev-vdW-DF2 was 30% off, mostly too low, and misses). Without Au and Ag r²SCAN+rVV10's error is 32%, which would miss. The 31 on bare oxides and graphite were 18% off, which passes (rev-vdW-DF2 was 29% off, and misses). The 20 prefactors of desorption were 1.5 decades off, mostly too high, which only just passes, but is no better than guessing one value for all. The 16 free-energy barriers to a first reaction on metals were 26% off, mostly too low, which misses (rev-vdW-DF2 was 26% off, mostly too low, and misses). The 14 free-energy barriers to a layer's decomposition on metals were 51% off, mostly too high, which misses, and is no better than guessing one value for all (rev-vdW-DF2 was 50% off, and misses). The worst was four times too high, in a perfect layer that left its fragments no free site, and 3 more layers gave no value. The 10 chances that a precursor reacts at a collision were 4.2 decades off, too high in 8, which misses, and is no better than guessing one value for all (rev-vdW-DF2 was 4.0 decades off, too high in 8, and misses). About half of those references are our estimates from the dose that saturates a face, whereas the calculation is for its best site. The 12 chances that H₂ or CH₄ reacts at a collision with a metal were 1.6 decades off, too high in 12, which passes (rev-vdW-DF2 was 1.0 decades off, too high in 10, and passes). The 43 full layers' densities were 27% off, which misses. On metals the outcome was right for 42 of 43 molecules that react on heating, and 18 of 27 that leave whole, which misses. Another 5 of its slowest cases hadn't ended. No rate was checked for a precursor of Mo, Ru or Hf, on a native oxide, or for any precursor on a layer. The Si₃N₄ slab isn't in its lowest form. The values here count from the slab as it was prepared, unless they say otherwise.", "definitions": "Energies are electronic ones, in eV, with no zero-point term. A binding energy, a top and a reaction energy count from the surface and the molecule apart, and are negative where they lie lower. A reaction's top is its highest saddle, or what stands in for one, and its products may lie higher still. Its barrier is that top above the whole molecule's bound state, as it's given. No barrier was searched between that state and the gas or a path's start, so the desorption barrier is taken as the binding's size. A reaction's values are those of the site where its path was followed, and its product may lie lower at another. A table of the fastest reaction's rates takes each method's own fastest at each temperature. But on a layer each reaction's way in from the gas was followed too, and gives the top where it's the harder step. A layer's loss counts from the intact layer, with any co-reactant apart. It's that of one of the better-held molecules, so a weaker one may go sooner, and the last ones later. A method that has no value for it is given r²SCAN+rVV10's in the fates. Those and the uptakes are a freshly dosed layer's, before any co-reactant. A star marks what is bound to the surface, and ·H a molecule or ligand that has taken up a hydrogen.", "rates": {"about": "Rates are by transition-state theory, from each named method's energies on r²SCAN+rVV10's structures, with a value for each temperature. The spread is the range of the methods' logarithms. rev-vdW-DF2 and optB88-vdW are close kin, so their agreement shows little. Gases are ideal, with their translation, rigid rotation, symmetry number and spin. Calculated vibrations are r²SCAN+rVV10's harmonic ones, of the whole molecule and of the surface's light atoms that it engages. A small imaginary one counts as real, and any under 50 cm⁻¹ is raised to that. Vibrations from the clean face are r²SCAN+rVV10's harmonic ones for the same sort of state without the inhibitor, so they leave out any entropy that crowding takes. Estimated vibrations come from a rule of ours, which turns a gas's rigid motions into soft vibrations and is fitted to calculated ones, so their prefactors are only typical ones. On 919 calculated states, most of them outside that fit, it misses the free energy's thermal part by 12% on average (about 13-fold in a rate at 280 °C), and by far more with bulky ligands, so it's shifted to match a like calculated state where there is one. Every site is taken to cover 0.2 nm², to match the calculated one, to ignore its neighbours and to trap each molecule that strikes it while it's empty. Desorption follows from that by detailed balance. “At once” marks a constant over kT/h, about 10¹³ s⁻¹, where this theory fails and no spread is given. A reaction's rate is how fast an unreacted site is converted for good, if that were its only reaction. A product can fall back until its by-product leaves, or until a further step uses it up, which is assumed to take a second. Only the time that a site spends unreacted is counted, so a rate can exceed that step's. A layer's group that leaves as a molecule counts as lost only once it's in the gas. An H atom that splits off an arriving molecule on a metal is assumed not to return. The rate includes the wait for a molecule, so it can't exceed the collisions, and methods that all reach that limit may still differ on the barrier. Tunnelling, other conformers and a weakly bound molecule's free gliding are left out, so the spread isn't the whole error. These are single steps on an ideal face, and not rates of growth.", "celsius": [150, 250, 350], "pressures_Pa": {"precursor": 10, "inhibitor": 100, "co-reactant": 100}}, "surfaces": {"W(110)": {"is": "bare W(110)", "work_function_eV": {"r²SCAN+rVV10": 4.99}}, "Si₃N₄": {"is": "amorphous Si₃N₄ with 4.3 NH₂ and 4.3 NH per nm²", "note": "This is one patch of 1.2 nm² of one glass, whose sites differ from each other and from other patches'. Its top has tetrahedra that share an edge, which may be unusually reactive.", "slab's_band_edges_from_the_vacuum_eV": {"r²SCAN+rVV10": {"highest_filled": -4.53, "lowest_empty": -0.76}, "HSE06-D3(BJ)": {"highest_filled": -5.15, "lowest_empty": -0.75}}}}, "precursor_on_the_clean_surfaces": {"W(110)": {"whole_molecule": {"held_by": "4 bonds between its Hf and the face's W and 3 bonds between its Cl and the face's W", "shortest_distances_Å": {"its Hf to the face's W": 2.76, "its Cl to the face's W": 2.51}, "its_most_stretched_bond": "Hf–Cl, by 10%", "bader_charge_of_the_bound_molecule_e": -0.65, "binding_energy_eV": {"r²SCAN+rVV10": -3.09, "rev-vdW-DF2": -2.74, "optB88-vdW": -2.7, "spread": "0.39 eV (13%)"}, "vibrations": "calculated", "desorption": {"log10_prefactor_per_second_at_250_C": 17.4, "log10_rate_constant_per_second": {"r²SCAN+rVV10": [-18.1, -11.3, -6.7], "rev-vdW-DF2": [-14.0, -8.0, -3.9], "optB88-vdW": [-13.5, -7.6, -3.6], "spread": [4.6, 3.7, 3.1]}}}, "fastest_reaction_by_r²SCAN+rVV10_at_250_C": {"equation": "HfCl₄ → HfCl₃* + Cl*", "doubts": ["Some of these results are doubtful; see the notes after them."], "sort": "scission of its Hf–Cl bond", "lengths_at_its_top_Å": {"Hf–Cl, parting": 3.27}, "bader_charge_of_the_gas's_atoms_at_its_end_e": -1.16, "reaction_energy_eV": {"rev-vdW-DF2": -2.66, "optB88-vdW": -2.48}, "vibrations": "calculated", "log10_prefactor_per_second_at_250_C": 12.2, "notes_on_the_results": {"doubts": ["By r²SCAN+rVV10 at 250 °C its product mostly falls back, so its rate rests on the assumed further step, and would be higher if that is quicker, as when its parts move apart on the metal or one of them desorbs."]}}}, "Si₃N₄": {"cell": "1.16 nm², 105 atoms before the gas, 1×1 k-points and 510 eV", "whole_molecule": {"held_by": "2 bonds between its Hf and the face's N and 1 hydrogen bond between its Cl and the face's H", "shortest_distances_Å": {"its Hf to the face's N": 2.32, "its Cl to the face's H": 2.37}, "its_most_stretched_bond": "Hf–Cl, by 7%", "bader_charge_of_the_bound_molecule_e": -0.2, "binding_energy_eV": {"r²SCAN+rVV10": -2.08, "rev-vdW-DF2": -1.84, "optB88-vdW": -2.03, "HSE06-D3(BJ)": -2.35, "ωB97M-V": -2.29, "spread": "0.51 eV (25%)"}, "vibrations": "calculated", "desorption": {"log10_prefactor_per_second_at_250_C": 17.7, "log10_rate_constant_per_second": {"r²SCAN+rVV10": [-5.6, -1.1, 1.9], "rev-vdW-DF2": [-2.8, 1.1, 3.8], "optB88-vdW": [-5.0, -0.7, 2.3], "HSE06-D3(BJ)": [-8.9, -3.8, -0.3], "ωB97M-V": [-8.2, -3.2, 0.1], "spread": [6.1, 4.9, 4.1]}}}, "fastest_reaction_by_r²SCAN+rVV10_at_250_C": {"equation": "N–H* + HfCl₄ → N–HfCl₃* + HCl", "sort": "exchange of its Cl with the face's N–H", "lengths_at_its_top_Å": {"N–H, parting": 1.52, "Hf–Cl, parting": 4.18, "Hf–N, forming": 2.13}, "reaction_energy_with_the_by_product_in_the_gas_eV": {"r²SCAN+rVV10": -0.81, "rev-vdW-DF2": -0.64, "optB88-vdW": -0.76, "HSE06-D3(BJ)": -1.02, "ωB97M-V": -0.99, "spread": "0.38 eV (47%)"}, "desorption_barrier_of_the_by_product_eV": {"r²SCAN+rVV10": 0.48, "rev-vdW-DF2": 0.44, "optB88-vdW": 0.48, "HSE06-D3(BJ)": 0.49, "ωB97M-V": 0.37, "spread": "0.12 eV (25%)"}, "vibrations": "calculated", "log10_prefactor_per_second_at_250_C": 12.0}}}, "inhibitor_on_the_clean_surfaces": {"W(110)": {"cell": "1.48 nm², 84 atoms before the gas, 3×3 k-points and 540 eV", "doubts": ["Some of these results are doubtful; see the notes after them."], "whole_molecule": {"held_by": "1 bond between its O and the face's W", "shortest_distances_Å": {"its O to the face's W": 2.09}, "its_most_stretched_bond": "O–H, by 4%", "bader_charge_of_the_bound_molecule_e": -0.16, "binding_energy_eV": {"r²SCAN+rVV10": -2.48, "rev-vdW-DF2": -2.14, "optB88-vdW": -2.31, "spread": "0.34 eV (14%)"}, "vibrations": "calculated", "desorption": {"log10_prefactor_per_second_at_250_C": 20.9, "log10_rate_constant_per_second": {"r²SCAN+rVV10": [-8.7, -3.0, 0.8], "rev-vdW-DF2": [-4.6, 0.3, 3.6], "optB88-vdW": [-6.7, -1.4, 2.2], "spread": [4.1, 3.3, 2.8]}}}, "fastest_reaction_by_r²SCAN+rVV10_at_250_C": {"equation": "OctPO₃H₂ → C₈H₁₈O₃P* + H*, by O–H scission", "doubts": ["Some of these results are doubtful; see the notes after them."], "sort": "scission of its O–H bond", "lengths_at_its_top_Å": {"O–H, parting": 1.14}, "bader_charge_of_the_gas's_atoms_at_its_end_e": -1.3, "reaction_energy_eV": {"r²SCAN+rVV10": -4.16, "rev-vdW-DF2": -3.67, "optB88-vdW": -3.84, "spread": "0.49 eV (12%)"}, "vibrations": "calculated", "log10_prefactor_per_second_at_250_C": 13.3, "notes_on_the_results": {"doubts": ["On its path the molecule comes near its periodic image, so the values include that contact."]}}, "other_reactions": [{"equation": "OctPO₃H₂ → C₈H₁₈O₃P* + H*, by C–H scission", "doubts": ["Some of these results are doubtful; see the notes after them."], "r²SCAN+rVV10": {"reaction_energy_eV": -2.96}, "notes_on_the_results": {"doubts": ["On its path the molecule comes near its periodic image, so the values include that contact.", "Its reaction energy is that of a lower form of the product, to which no way was calculated."]}}], "notes_on_the_results": {"doubts": ["The bound molecule comes within 2.0 Å of its periodic image, so its energy includes that contact."]}}, "Si₃N₄": {"cell": "2.33 nm², 210 atoms before the gas, 1×1 k-points and 540 eV", "whole_molecule": {"held_by": "2 hydrogen bonds between its H and the face's N and 1 hydrogen bond between its O and the face's H", "shortest_distances_Å": {"its H to the face's N": 1.41, "its O to the face's H": 1.77}, "its_most_stretched_bond": "O–H, by 15%", "bader_charge_of_the_bound_molecule_e": -0.19, "binding_energy_eV": {"r²SCAN+rVV10": -1.89, "rev-vdW-DF2": -1.73, "optB88-vdW": -2.02, "HSE06-D3(BJ)": -2.05, "ωB97M-V": -1.81, "spread": "0.32 eV (17%)"}, "vibrations": "calculated", "desorption": {"log10_prefactor_per_second_at_250_C": 22.0, "log10_rate_constant_per_second": {"r²SCAN+rVV10": [-0.4, 3.9, 6.8], "rev-vdW-DF2": [1.5, 5.4, 8.1], "optB88-vdW": [-2.0, 2.6, 5.7], "HSE06-D3(BJ)": [-2.4, 2.3, 5.5], "ωB97M-V": [0.5, 4.6, 7.4], "spread": [3.9, 3.1, 2.6]}}}, "fastest_reaction_by_r²SCAN+rVV10_at_250_C": {"equation": "NH₂* + OctPO₃H₂ → C₈H₁₈O₃P* + NH₃", "sort": "condensation of its O–H with the face's N–H group", "lengths_at_its_top_Å": {"O–H, parting": 1.95, "H–N, forming": 1.02, "Si–O, forming": 2.4}, "reaction_energy_with_the_by_product_in_the_gas_eV": {"r²SCAN+rVV10": -1.31, "rev-vdW-DF2": -1.15, "optB88-vdW": -1.46, "HSE06-D3(BJ)": -1.36, "ωB97M-V": -1.42, "spread": "0.31 eV (24%)"}, "desorption_barrier_of_the_by_product_eV": {"r²SCAN+rVV10": 0.89, "rev-vdW-DF2": 0.77, "optB88-vdW": 0.81, "HSE06-D3(BJ)": 0.88, "ωB97M-V": 0.75, "spread": "0.14 eV (16%)"}, "vibrations": "calculated", "log10_prefactor_per_second_at_250_C": 11.7, "notes_on_the_results": {"doubts": ["Bonds other than its own changed too, and the energies include that."]}}, "other_reactions": [{"equation": "OctPO₃H₂ → C₈H₁₈O₃P* + H*, by O–H scission, opening one of the face's Si–N bonds", "doubts": ["Some of these results are doubtful; see the notes after them."], "r²SCAN+rVV10": {"reaction_energy_eV": -2.08}, "notes_on_the_results": {"doubts": ["At 250 °C its product mostly falls back.", "One of its bonds parts where no saddle was located, so its saddle is that of another stage."]}}]}}, "inhibitor_layers": {"W(110)": {"form": "a layer of PC₈H₁₈O₃ from OctPO₃H₂, held by O–W bonds (OctPO₃H₂ → PC₈H₁₈O₃* + ½ H₂)", "doubts": ["Some of these results are doubtful; see the notes after them."], "molecules_in_the_cell": 8, "molecules_per_nm2": 5.4, "height_Å": 14.0, "bonds_to_the_face": {"O–W": {"for_each_molecule": 2.5, "mean_Å": 2.21}}, "share_of_the_face_hidden_from_above": 1.0, "widest_opening_from_above_Å": 0.2, "widest_opening_with_one_missing_Å": 0.0, "energy_of_adding_the_first_eV": {"r²SCAN+rVV10": -3.37, "rev-vdW-DF2": -2.99, "optB88-vdW": -3.21, "spread": "0.38 eV (11%)"}, "loss_by_heat": {"equation": "C₈H₁₈O₃P* → C₈H₁₈O₂P* + O*", "doubts": ["An acid's layer on a metal may also decompose by C–H scission, which wasn't searched, and so may go far sooner than this.", "Some of these results are doubtful; see the notes after them."], "reaction_energy_eV": {"r²SCAN+rVV10": -0.28, "rev-vdW-DF2": -0.26, "optB88-vdW": -0.18, "spread": "0.10 eV (36%)"}, "vibrations": "estimated", "log10_rate_of_crossing_its_top_per_molecule_per_second": {"r²SCAN+rVV10": [1.9, 4.1, 5.6], "rev-vdW-DF2": [2.5, 4.6, 6.0], "optB88-vdW": [1.3, 3.6, 5.2], "spread": [1.2, 1.0, 0.8]}, "notes_on_the_results": {"doubts": ["By r²SCAN+rVV10 at 250 °C its product mostly falls back, so its rate of crossing is an upper limit on its decomposing by this path.", "Its top has no imaginary vibration among the atoms that were moved, so it's very flat, or needs more of the face to move.", "One of its bonds parts where no saddle was located, so its saddle is that of another stage.", "In C₈H₁₈O₃P* → C₈H₁₈O₂P* + O* nothing was followed to the gas. Its products lie where the path ended, which may be far above their lowest places. So the molecule may decompose nearly as fast as it crosses that top."]}}, "loss_by_H₂O": {"equation": "C₈H₁₈O₃P* + H₂O → OctPO₃H₂ + OH* (one of its paths)", "doubts": ["Some of these results are doubtful; see the notes after them."], "note": "In r²SCAN+rVV10 its top is crossed far faster than this, and the rate is set by the escape of what leaves.", "reaction_energy_with_the_by_product_adsorbed_eV": {"r²SCAN+rVV10": -0.08, "rev-vdW-DF2": -0.01, "optB88-vdW": -0.05, "spread": "0.07 eV"}, "reaction_energy_with_the_by_product_in_the_gas_eV": {"r²SCAN+rVV10": 2.04, "rev-vdW-DF2": 1.77, "optB88-vdW": 2.22, "spread": "0.45 eV (22%)"}, "vibrations": "calculated", "log10_rate_per_molecule_per_second": {"r²SCAN+rVV10": [-11.7, -7.0, -3.9], "rev-vdW-DF2": [-8.5, -4.5, -1.8], "optB88-vdW": [-13.8, -8.8, -5.3], "spread": [5.3, 4.3, 3.5]}, "notes_on_the_results": {"doubts": ["The layer is crowded, in that its weakest molecule gains 0.8 eV less than a lone one in r²SCAN+rVV10. Any one molecule's loss can relieve that, so a fast loss may only thin the layer."]}}, "notes_on_the_results": {"doubts": ["The program warned of the cell with 8 molecules (density in vacuum).", "The program warned of the cell with 9 molecules (density in vacuum)."]}}, "Si₃N₄": {"form": "a layer of PC₈H₁₈O₃ from OctPO₃H₂, held by O–Si bonds, in place of some of the face's NH₂ (OctPO₃H₂ + NH₂* → PC₈H₁₈O₃* + NH₃)", "molecules_in_the_cell": 5, "molecules_per_nm2": 4.3, "height_Å": 10.4, "bonds_to_the_face": {"O–Si": {"for_each_molecule": 1.0, "mean_Å": 1.64}}, "hydrogen_bonds": {"the face's N–H to its O": {"for_each_molecule": 0.8, "mean_Å": 1.86}}, "share_of_the_face_hidden_from_above": 1.0, "widest_opening_from_above_Å": 0.0, "widest_opening_with_one_missing_Å": 0.2, "face's_protons_left_in_the_cell": {"N–H": 6}, "energy_of_adding_the_first_eV": {"r²SCAN+rVV10": -1.85, "rev-vdW-DF2": -1.72, "optB88-vdW": -2.02, "HSE06-D3(BJ)": -2.02, "ωB97M-V": -1.92, "spread": "0.30 eV (16%)"}, "loss_by_heat": {"equation": "C₈H₁₈O₃P* + H* → C₈H₁₈ + HO₃P*", "doubts": ["Some of these results are doubtful; see the notes after them."], "reaction_energy_with_the_by_product_in_the_gas_eV": {"r²SCAN+rVV10": 3.24, "rev-vdW-DF2": 3.04, "optB88-vdW": 3.38, "HSE06-D3(BJ)": 3.36, "ωB97M-V": 3.31, "spread": "0.34 eV (10%)"}, "vibrations": "calculated", "log10_rate_per_molecule_per_second": {"r²SCAN+rVV10": [-19.3, -13.0, -8.7], "rev-vdW-DF2": [-17.9, -11.9, -7.8], "optB88-vdW": [-18.6, -11.9, -7.8], "HSE06-D3(BJ)": [-21.2, -14.5, -10.0], "ωB97M-V": [-20.7, -14.1, -9.7], "spread": [3.3, 2.6, 2.2]}, "notes_on_the_results": {"doubts": ["The layer is crowded, in that its weakest molecule gains 0.5 eV less than a lone one in r²SCAN+rVV10. Any one molecule's loss can relieve that, so a fast loss may only thin the layer."]}}, "loss_by_H₂O": {"equation": "C₈H₁₈O₃P* + H₂O → OctPO₃H₂ + OH*", "doubts": ["Some of these results are doubtful; see the notes after them."], "reaction_energy_with_the_by_product_in_the_gas_eV": {"r²SCAN+rVV10": 1.98, "rev-vdW-DF2": 1.85, "optB88-vdW": 2.38, "HSE06-D3(BJ)": 2.05, "ωB97M-V": 2.17, "spread": "0.53 eV (27%)"}, "vibrations": "calculated", "log10_rate_per_molecule_per_second": {"r²SCAN+rVV10": [-12.3, -7.9, -5.9], "rev-vdW-DF2": [-10.7, -7.2, -5.6], "optB88-vdW": [-17.1, -11.5, -7.8], "HSE06-D3(BJ)": [-13.2, -8.7, -6.7], "ωB97M-V": [-14.6, -9.5, -6.9], "spread": [6.4, 4.3, 2.2]}, "notes_on_the_results": {"doubts": ["The layer is crowded, in that its weakest molecule gains 0.5 eV less than a lone one in r²SCAN+rVV10. Any one molecule's loss can relieve that, so a fast loss may only thin the layer."]}}}}, "precursor_on_a_full_layer": {"W(110)": {"note": "These take the layer as given, though r²SCAN+rVV10 doesn't show it to stay at 150 or 250 or 350 °C.", "cell": "1.48 nm², with 324 atoms in the slab and its layer, 2×2 k-points and a cutoff of 540 eV", "whole_molecule": {"held_by": "no bond or hydrogen bond, going by distances", "shortest_distances_Å": {"its Hf to an inhibitor's H": 3.17}, "height_of_its_Hf_above_the_undisturbed_layer's_highest_heavy_atom_Å": 1.5, "bader_charge_of_the_bound_molecule_e": -0.1, "binding_energy_eV": {"r²SCAN+rVV10": -0.47, "rev-vdW-DF2": -0.44, "optB88-vdW": -0.65, "spread": "0.21 eV (45%)"}, "vibrations": "estimated", "desorption": {"log10_rate_constant_per_second": {"r²SCAN+rVV10": [12.2, "at once", "at once"], "rev-vdW-DF2": [12.6, "at once", "at once"], "optB88-vdW": [10.0, 11.3, 12.1], "spread": [2.6, null, null]}}}}, "Si₃N₄": {"cell": "1.16 nm², with 240 atoms in the slab and its layer, 1×1 k-points and a cutoff of 540 eV", "whole_molecule": {"held_by": "no bond or hydrogen bond, going by distances", "shortest_distances_Å": {"its Hf to an inhibitor's H": 3.24}, "height_of_its_Hf_above_the_undisturbed_layer's_highest_heavy_atom_Å": 0.2, "bader_charge_of_the_bound_molecule_e": 0.01, "binding_energy_eV": {"r²SCAN+rVV10": -0.44, "rev-vdW-DF2": -0.32, "optB88-vdW": -0.57, "HSE06-D3(BJ)": -0.49, "ωB97M-V": -0.55, "spread": "0.25 eV (57%)"}, "vibrations": "estimated", "desorption": {"log10_rate_constant_per_second": {"r²SCAN+rVV10": [12.6, "at once", "at once"], "rev-vdW-DF2": ["at once", "at once", "at once"], "optB88-vdW": [11.0, 12.1, 12.8], "HSE06-D3(BJ)": [12.0, 12.9, "at once"], "ωB97M-V": [11.2, 12.2, 12.9]}}}}}, "precursor_on_a_layer_with_one_molecule_missing": {"W(110)": "Its search failed, or found no lasting reaction though the full layer's did, so no value is given.", "Si₃N₄": {"cell": "1.16 nm², with 213 atoms in the slab and its layer, 1×1 k-points and a cutoff of 540 eV", "whole_molecule": {"held_by": "no bond or hydrogen bond, going by distances", "shortest_distances_Å": {"its Hf to an inhibitor's H": 2.74}, "height_of_its_Hf_above_the_undisturbed_layer's_highest_heavy_atom_Å": 2.0, "bader_charge_of_the_bound_molecule_e": 0.0, "binding_energy_eV": {"r²SCAN+rVV10": -0.37, "rev-vdW-DF2": -0.32, "optB88-vdW": -0.5, "HSE06-D3(BJ)": -0.42, "ωB97M-V": -0.42, "spread": "0.18 eV (49%)"}, "vibrations": "estimated", "desorption": {"log10_rate_constant_per_second": {"r²SCAN+rVV10": ["at once", "at once", "at once"], "rev-vdW-DF2": ["at once", "at once", "at once"], "optB88-vdW": [11.9, 12.8, "at once"], "HSE06-D3(BJ)": [12.8, "at once", "at once"], "ωB97M-V": [12.8, "at once", "at once"]}}}, "other_reactions": [{"equation": "N–H* + HfCl₄ → N–HfCl₃* + HCl", "doubts": ["Some of these results are doubtful; see the notes after them."], "r²SCAN+rVV10": {"reaction_energy_with_the_by_product_in_the_gas_eV": 0.96}, "notes_on_the_results": {"doubts": ["The search met a form of the layer that lies 0.25 eV below the one that it was given, and its energies count from that.", "Other bonds changed too, or an inhibitor was pushed up, and the energies include that."]}}], "notes_on_the_results": {"doubts": ["The search met a form of the layer that lies 0.25 eV below the one that it was given, and its energies count from that."]}}}, "comparison": {"about": "These are calculated steps on ideal slabs, and no forecast of whether or where a film grows, even where the methods agree. A rule that we built on such steps called 22 of 50 published cases of selective deposition rightly (44%), where always saying “no selectivity” gets 25. What follows comes from the same states as the rates above. The precursor's uptake is how often an empty site gains it for at least a second. Where the bound molecule stays that long, every collision is assumed to count, less any that a calculated saddle before that state turns back. Otherwise it's the collisions times the chance of its likeliest reaction that leaves its central atom there. It has a range where a product can fall back or carry that atom off, or where the whole molecule, if it ignored its neighbours, would fill most sites but leaves within a second, as the further step that uses that state up takes a second or no time. Where r²SCAN+rVV10 has a by-product leave within that second, its calculated exit is the further step, and gives no range. By our own criterion the inhibitor stays where a lone molecule takes the layer's form within 100 s at 100 Pa, and then can't return to the gas within a second. A form that loses an H to a metal, or an acidic one to a bare metallic nitride's N or a metal's adsorbed O (whose hop to the metal is assumed), stays instead unless it's over 0.2 eV uphill in free energy, with that H adsorbed or gone as H₂ at 0.1 Pa, and always where we lack the H's energy. The layer is then taken to be complete, unless heat removes one of its molecules, or takes one over the top of a scission on a metal (other than a β hydrogen's), within a second, which may only thin it, and the precursor then has no rate. Nor has it where a form that wouldn't last crosses such a top, or loses one of two fragments other than H, sooner than it returns to the gas. Otherwise, where no form stays the surface is taken to be clean, though a few molecules may still break there, and where only another form does, whose layer wasn't calculated, the precursor has no rate. A layer is full by our own cut-off on what a further molecule gains, and a missing molecule's site is as it was before the inhibitor came. Further bonds, cross-links and reactions of a molecule's leftover ligands are left out, and only a few sorts of loss were searched. A form that has given off a by-product is assumed not to return, though on a hydroxylated oxide it might, by taking a neighbouring OH's proton.", "the_inhibitor's_fate": {"W(110)": {"note": "These leave out a possible way of decomposing, which wasn't searched.", "r²SCAN+rVV10": ["thins or decomposes", "thins or decomposes", "thins or decomposes"], "rev-vdW-DF2": ["thins or decomposes", "thins or decomposes", "thins or decomposes"], "optB88-vdW": ["thins or decomposes", "thins or decomposes", "thins or decomposes"]}, "Si₃N₄": {"r²SCAN+rVV10": ["stays", "stays", "stays"], "rev-vdW-DF2": ["stays", "stays", "stays"], "optB88-vdW": ["stays", "stays", "stays"], "HSE06-D3(BJ)": ["stays", "stays", "stays"], "ωB97M-V": ["stays", "stays", "stays"]}}, "log10_of_the_precursor's_uptake_on_W(110)_over_that_on_Si₃N₄": {"without the inhibitor": {"r²SCAN+rVV10": [0.0, 0.0, 0.0], "rev-vdW-DF2": [0.0, 0.0, 0.0], "optB88-vdW": [0.0, 0.0, 0.0], "spread": [0.0, 0.0, 0.0]}}, "at_250_C": {"the inhibitor": "By r²SCAN+rVV10, on W(110) the inhibitor thins or decomposes, and on Si₃N₄ it stays. On W(110) heat breaks up a better-held molecule of the layer in very roughly 10^-4 s (C₈H₁₈O₃P* → C₈H₁₈O₂P* + O*, -0.3 eV), though its fragments may rejoin. What that leaves can differ from the calculated gap.", "without the inhibitor": "By r²SCAN+rVV10, on W(110) the precursor binds by 3.1 eV and stays, and is assumed to be taken up at every collision, which is an upper limit, as any barrier on its way in is left out. On Si₃N₄ the precursor binds by 2.1 eV and stays, and is assumed to be taken up at every collision, which is an upper limit, as any barrier on its way in is left out. Its calculated uptake is within tenfold on the two by all 3 methods. It's over 1 s⁻¹ on both by all 3 methods."}}}